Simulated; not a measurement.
{"formula": "LiMn3Br8", "space_group": "R-3m", "property": "relaxed structure and formation energy", "method": {"name": "r²SCAN+U+rVV10 (U = 1.7 eV on Mn)", "program": "dft", "known_error": "On oxides and halides with a U in our tests, it missed measured formation enthalpies by 0.03 eV per atom and volumes by 2% on average. Its competing phases and elements may have used any of our builds. Put on one zero, their energies agreed within 0.13 meV per atom in nine of ten, but about one magnetic run in fifty ended in another state."}, "notes": ["A learned potential took the relaxation's first steps, and DFT finished it. No distortion of lower symmetry was looked for, except any that an order of spins or orbitals brings, so the crystal may be unstable against one.", "The hull is built from a list of measured and predicted phases of these elements, in the same method. Most of those were relaxed by a learned potential and then loosely by DFT, which in a few left the potential's cell as it was.", "The energies of the metals with a U, and of O₂, F₂ and Cl₂, each have a shift that is fitted to measured formation enthalpies.", "The states at the Fermi level are averaged over about 0.1 eV.", "A label such as Br1 counts that element's sites, in the structure's order.", "The formation energy is relative to bcc Li, Mn's fitted energy and solid Br₂.", "Our list of phases has no other structure of this formula, so none was compared.", "r²SCAN+U+rVV10 can choose the wrong magnetic order, or give one to a crystal that really has none."], "caution": "Some of these results are doubtful; see the notes after them.", "structure": {"cell": {"a": 7.61, "c": 18.52}, "sites": [["Li", "3a", 0, 0, 0], ["Mn", "9e", 0.5, 0, 0], ["Br", "6c", 0, 0, 0.2482], ["Br", "18h", 0.1634, 0.8366, 0.5868]], "relaxed_in": "r²SCAN+U+rVV10 (U = 1.7 eV on Mn)", "before_relaxation": {"source": "a calculated one from the Alexandria database", "space_group": "R-3m", "cell": {"a": 7.669, "c": 20.71}, "sites": [["Li", "3a", 0, 0, 0], ["Mn", "9e", 0.5, 0, 0], ["Br", "6c", 0, 0, 0.2568], ["Br", "18h", 0.1611, 0.8389, 0.5963]]}}, "values": {"formation_energy_eV_per_atom": -1.211, "energy_above_hull_meV_per_atom": 23, "band_gap_eV": 0.0, "states_at_fermi_level_per_eV_per_atom": 0.73, "unenhanced_sommerfeld_coefficient_mJ_per_K2_per_mol_of_atoms": 1.73, "density_g_per_cm3": 4.35, "volume_Å3_per_atom": 25.8, "magnetic_order": "ferromagnetic", "kind_of_order_is_decided_in_this_method": true, "net_moment_μB_per_formula_unit": 14.0, "dimensions_of_bonding": 2, "is_polar": false, "nearest_neighbours_Å": {"Mn–Br": 2.63, "Li–Br": 2.68}, "neighbours": {"Li": "6 Br at 2.68 Å [LiBr₆ octahedron]", "Mn": "6 Br (4 at 2.63 and 2 at 2.70 Å) [MnBr₆ octahedron]", "Br1": "3 Mn at 2.70 Å", "Br2": "2 Mn at 2.63 Å and 1 Li at 2.68 Å"}, "shortest_distances_of_other_pairs_Å": {"Li–Mn": 3.81, "Mn–Mn": 3.81}, "lowest_mixture_of_other_formulas": [{"formula": "MnBr2", "space_group": "P-3m1", "share_of_atoms": 0.625, "formation_energy_eV_per_atom": -1.259, "structure_is_from": "the Materials Project"}, {"formula": "Li2MnBr4", "space_group": "Cmmm", "share_of_atoms": 0.292, "formation_energy_eV_per_atom": -1.532, "structure_is_from": "the Materials Project"}, {"formula": "Br2", "share_of_atoms": 0.083}], "energy_above_that_mixture_meV_per_atom": 23}, "notes_on_the_results": {"notes": ["In a separate calculation of its elastic constants at 0 K, a strain lowered the structure's energy, so it came out mechanically unstable. These values are for it undistorted.", "Through its 6 Br, Li shares edges with 6 Mn. Through its 6 Br, Mn shares edges with 2 Li and 4 Mn.", "The strongest bonds, judged by their lengths, form layers, and the shortest contact between those is Br–Br at 3.84 Å.", "Occupations of the d shells' natural orbitals, out of 1 for each spin, with U = 1.7 eV on Mn: Mn, majority 1.00 × 3, 0.99, 0.94 and minority 0.13, 0.11, 0.03, 0.02 × 2.", "The electrons with a U may settle in several states, and this is the lowest that a search found in this cell.", "Its Fermi level lies about 0.2 eV below a gap of about 3.1 eV, with 1 hole between them for every 12 atoms.", "The crystal comes out as a metal with its U, which suits insulators: a U favours moments, and an order of charges or orbitals that would open a gap can be missed."]}, "run_times": {"relaxation_and_ground_state": ["The learned potential PET-OMat, first guess at the structure, which DFT may not use (12 atoms): 9 s on 4 vCPUs (AMD EPYC).", "r²SCAN+U+rVV10 single point, 6 runs (12 atoms, spin-polarised): from 11 s (16 k-points, light settings) to 22 s (4×4×4 k-mesh, light settings) on 4 vCPUs (Intel Xeon), summing to 90 s.", "r²SCAN+U+rVV10 single point, 11 runs (spin-polarised, light settings): from 6 s (12 atoms, 4×4×4 k-mesh) to 24 s (24 atoms, 32 k-points) on 16 vCPUs (Intel Xeon), summing to 2.7 min.", "r²SCAN+U+rVV10 search for the lowest filling of the orbitals, 2 runs (12 atoms, 2×2×2 k-mesh, spin-polarised, light settings): 32 to 36 s each on 4 vCPUs (Intel Xeon).", "r²SCAN+U+rVV10 relaxation, 5 runs (spin-polarised): from 11 s (12 atoms, 7×7×7 k-mesh, 2 steps) to 59 s (24 atoms, 200 k-points, 5 steps) on 16 vCPUs (Intel Xeon), summing to 2.4 min.", "r²SCAN+U+rVV10 single point with band energies, 2 runs (12 atoms, 400 k-points, spin-polarised): 12 s (bands at 3 k-points) and 37 s (bands at 101 k-points) on 16 vCPUs (Intel Xeon).", "Together these used 1.8 vCPU-hours."]}}